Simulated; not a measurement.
{"formula": "Ni14RhGe", "space_group": "Amm2", "property": "orbital make-up of the electronic states", "method": {"name": "r²SCAN, with Löwdin's projections of the states", "program": "our DFT code", "known_error": "In our tests on 61 crystals, our DFT code and VASP agreed within 0.05 eV on a centre and 1 point on a share nine times in ten, but another choice of orbitals often changes a share by 10 to 60% of itself, and typically moves a centre by 0.1 eV, or by 0.3 for an early metal's d and 0.7 for a metal's p."}, "notes": ["Our DFT code projects the states on free atoms' orbitals, made orthogonal by Löwdin's method, and our own script averages over energy, so counts and shares are approximate.", "A shell's centre is the mean energy of the middle 80% of its filled states, over all its element's atoms, and its marks are the means around their 10% and 90% points. Its count includes its share of the bonds, so a formally empty shell has one too.", "Energies are from the Fermi level, and states are counted down to −12 eV, or −17 for Ge 4s and Ge 4p. A shell may have gaps between its marks, so its centre is a mean and needn't be a level. Weight in a distant band can pull a mark far out, and the centre too.", "Densities of states are of both spins, and are converged to about 5%, except beside narrow peaks and in dips. Those at the Fermi level are averaged over about 0.1 eV, so beside a steep edge they take in its tail.", "The rest of the states lies in shells that aren't named, such as most elements' outer s, or in no orbital, as between the atoms. Most metals' empty p shells aren't projected on, so their neighbours' counts and shares take in part of that weight.", "The remaining notes are on the crystal's structure and ground state.", "r²SCAN can give a metal moments that are too large, or that the real one lacks, and can choose the wrong order."], "values": {"filled_shells": {"Ni 3d": {"electrons_per_atom": 8.8, "centre_eV": -2.28, "lower_mark_eV": -4.3, "upper_mark_eV": -0.7}, "Rh 4d": {"electrons_per_atom": 8.4, "centre_eV": -3.32, "lower_mark_eV": -5.6, "upper_mark_eV": -0.8}, "Ge 4s": {"electrons_per_atom": 1.5, "centre_eV": -10.14, "lower_mark_eV": -11.5, "upper_mark_eV": -3.6}, "Ge 4p": {"electrons_per_atom": 3.1, "centre_eV": -5.09, "lower_mark_eV": -7.3, "upper_mark_eV": -1.9}}, "states_at_the_fermi_level_per_eV_per_atom": 1.09, "mean_states_per_eV_per_atom_in_ranges_from_the_fermi_level": {"−1.5 to 0 eV": 1.76, "−0.3 to 0 eV": 1.1, "0 to 0.3 eV": 1.1, "0 to 1.5 eV": 0.64}, "shares_at_the_fermi_level_percent": {"Ni 3d": 88, "Rh 4d": 4, "Ge 4p": 1, "the rest": 7}, "states_at_the_fermi_level_per_eV_per_atom_of_its_element": {"Ni 3d": 1.09, "Rh 4d": 0.65, "Ge 4s": 0.069, "Ge 4p": 0.2}}, "structure": {"cell": {"a": 8.157, "b": 4.959, "c": 8.673}, "sites": [["Ni", "2a", 0, 0, 0], ["Ni", "2a", 0, 0, 0.4996], ["Ni", "4c", 0.2438, 0, 0.664], ["Ni", "4c", 0.2482, 0, 0.1655], ["Ni", "4d", 0, 0.2495, 0.2491], ["Ni", "4e", 0.5, 0.2486, 0.5792], ["Ni", "8f", 0.244, 0.2487, 0.4165], ["Rh", "2b", 0.5, 0, 0.828], ["Ge", "2b", 0.5, 0, 0.3296]], "relaxed_in": "r²SCAN", "starting_structure": "a calculated one from the Alexandria database"}, "ground_state": {"method": "r²SCAN", "program": "our DFT code", "energy_above_hull_meV_per_atom": 52, "magnetic_order": "ferromagnetic"}, "notes_on_the_results": {"notes": ["Within 1.5 eV of the Fermi level the density of states, per eV and atom and averaged over about 0.1 eV, is highest (2.85) at −1.20 eV. Within 1.5 eV of the Fermi level it is lowest (0.30) at +1.45 eV."]}, "run_times": {"this_property": ["Our DFT code, r²SCAN single point with density of states (16 atoms, 320 k-points, 1,800-point k-mesh for the density of states, spin-polarised): 7.4 min on 16 vCPUs (Intel Xeon)."]}}